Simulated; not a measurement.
{"formula": "Rb3CoO3", "space_group": "P6_3/m", "property": "orbital make-up of the electronic states", "method": {"name": "r²SCAN+U (U = 2.3 eV on Co), with Löwdin's projections of the states", "program": "our DFT code", "known_error": "In our tests on eleven compounds of Cr to Ni, VASP's U, which acts on other orbitals than our DFT code's, gave the d states 1 to 9 points more of the valence edge, in one made the lowest empty state another band's, and moved the d states' centre up by up to 0.4 eV and the anion's p down by up to 0.6 in the five where those were compared, while another choice of orbitals often changes a share by 10 to 60% of itself."}, "notes": ["Our DFT code projects the states on free atoms' orbitals, made orthogonal by Löwdin's method, and our own script averages over energy, so counts and shares are approximate.", "A shell's centre is the mean energy of the middle 80% of its filled states, over all its element's atoms, and its marks are the means around their 10% and 90% points. Its count includes its share of the bonds, so a formally empty shell has one too.", "What a shell has below the lowest energy that is counted, as in the 2s bands of N, O and F, is left out, so its count can be short.", "Energies are from the valence-band top, and states are counted down to −12 eV, or −17 for Rb 4p. A shell may have gaps between its marks, so its centre is a mean and needn't be a level. Weight in a distant band can pull a mark far out, and the centre too.", "The U lowers the filled states of the shell that it acts on and raises the empty ones, so these figures depend on its size.", "The shares of the highest filled and the lowest empty state are means over any states that are degenerate with them. Those within 0.3 eV can differ, since a flatter band nearby can outweigh that state.", "The rest of the states lies in shells that aren't named, such as most elements' outer s, or in no orbital, as between the atoms. At the lowest empty state it is so large that the named shells are a poor description. Most metals' empty p shells aren't projected on, so their neighbours' counts and shares take in part of that weight.", "These states are calculated without spin–orbit coupling, which would split Rb 4p.", "The remaining notes are on the crystal's structure and ground state.", "In our tests on oxides, the gap in r²SCAN with a U missed measured ones by 0.5 eV on average, and was about as often too wide as too narrow.", "r²SCAN+U can choose the wrong magnetic order, or give one to a crystal that really has none."], "caution": "The crystal's structure or ground state is in some doubt; see the notes after the results.", "structure": {"cell": {"a": 8.023, "c": 5.77}, "sites": [["Rb", "6h", 0.3675, 0.0973, 0.25], ["Co", "2c", "1/3", "2/3", 0.25], ["O", "6h", 0.1277, 0.6944, 0.25]], "relaxed_in": "r²SCAN+U (U = 2.3 eV on Co)", "starting_structure": "a calculated one, made by putting other elements into a structure from the Materials Project or the Crystallography Open Database and relaxing it with the learned potential PET-OMat"}, "values": {"filled_shells": {"Rb 4p": {"electrons_per_atom": 6.0, "centre_eV": -10.48, "lower_mark_eV": -10.9, "upper_mark_eV": -10.2}, "Co 3d": {"electrons_per_atom": 6.9, "centre_eV": -4.26, "lower_mark_eV": -5.9, "upper_mark_eV": -1.2}, "O 2p": {"electrons_per_atom": 5.2, "centre_eV": -1.83, "lower_mark_eV": -3.8, "upper_mark_eV": -0.5}}, "shares_within_0.3_eV_of_the_valence_band_top_percent": {"O 2p": 74, "Co 3d": 21, "the rest": 6}, "shares_within_0.3_eV_of_the_conduction_band_bottom_percent": {"Co 3d": 71, "O 2p": 19, "the rest": 10}, "shares_of_the_highest_filled_state_percent": {"O 2p": 76, "Co 3d": 20, "the rest": 4}, "shares_of_the_lowest_empty_state_percent": {"Co 3d": 1, "the rest": 98}, "other_spins_edge_below_the_valence_band_top_eV": 0.64, "other_spins_edge_above_the_conduction_band_bottom_eV": 0.2, "top_and_bottom_have_opposite_spins": false}, "ground_state": {"method": "r²SCAN+U", "program": "our DFT code", "energy_above_hull_meV_per_atom": 0, "magnetic_order": "ferromagnetic"}, "notes_on_the_results": {"notes": ["The highest energy at which Rb 4p holds most of the states is −10.15 eV, and the next band begins 4.15 eV above that.", "The remaining notes are on the crystal's structure and ground state.", "The electrons with a U may settle in several states, and this is the lowest that a search found in this cell."]}, "run_times": {"this_property": ["Our DFT code, r²SCAN+U single point with density of states (14 atoms, 80 k-points, 640-point k-mesh for the density of states, spin-polarised): 28 s on 16 vCPUs (AMD EPYC)."]}}